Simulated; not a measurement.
{"formula": "ZrO2", "space_group": "Pca2_1", "property": "a dopant's or impurity's charge states, levels and formation energy", "of": {"defect": "interstitial Mg"}, "series": ["Guests between the atoms in ZrO2 (Pca2_1)", "Mg between the atoms in different crystals"], "results": {"r²SCAN": {"method": {"name": "r²SCAN supercell at one k-point, searched from several starting structures in PBEsol, corrected for its size, and set against HSE06's band edges, with the energies of the states that are stable or nearly so from a larger supercell of 192 atoms", "program": "VASP 6.6.1 for the supercells and the alignment of the band edges, and our DFT code for the host's permittivities, gap in HSE06 and competing phases, with our own scripts for the search, the relaxations and the size correction", "known_error": "As it's run here, against 10 measured levels of interstitials (all in Si or Ge), this method was 0.08 eV off on average, or 7% of the gap (18% at worst), where guessing mid-gap is 27% off. Any that it didn't find in the gap (2) count as at its edge. That passed our mark. The tests of the method as it's run here weren't blind: the calculation, and our rules for which values count, were refined after results on those cases had been seen, though nothing was fitted to them. Formation energies were checked only for 8 interstitial 3d metals in Si, and were 0.43 eV (16%) from measured ones on average, and mostly too low.", "formation_energies": "They are VASP's, all raised by 0.01 eV, which is our DFT code's difference from it on single points at a charge of +2, each with its own elements. That is because VASP's PAW files here are lighter."}, "values": {"host_band_gap_in_HSE06_eV": 5.5, "stable_charges": [2, 1, 0], "further_charges_may_be_stable": true, "transition_levels": [{"charges": "+2/+1", "rests_on": "the carrier's orbital in the distorted cell without it, which avoids self-interaction", "above_valence_band_eV": 4.56, "below_conduction_band_eV": 0.94, "kind": "electron localised at the defect"}, {"charges": "+1/0", "rests_on": "the carrier's orbital in the distorted cell without it, which avoids self-interaction", "above_valence_band_eV": 4.72, "below_conduction_band_eV": 0.78}], "formation_energy_with_fermi_level_at_valence_band_top_eV": {"+2": -4.82, "+1": -0.27, "0": 4.46}, "formation_energy_with_fermi_level_in_mid_gap_eV": 0.67, "growth_for_these_energies": {"favours_the_defect": "most", "chemical_potentials_from_elements_at_0_K_eV": {"Mg": -0.58}, "in_equilibrium_with": ["solid ZrO (structure by analogy)", "solid MgO from the Materials Project"]}, "unpaired_electrons": {"+2": 0, "+1": 1, "0": 0}, "capture_of_a_carrier": {"charge_before": 1, "captures": "hole", "zero_phonon_line_eV": 4.56, "relaxation_energy_eV": 1.09, "mean_phonon_energy_meV": 58, "huang_rhys_factor": 18.8, "classical_barrier_to_nonradiative_capture_eV": 2.76, "emission_peak_if_radiative_eV": 3.47, "emission_width_at_300_K_eV": 0.66}}, "bader_charges": {"method": "Bader's partition of r²SCAN's density in our DFT code, on VASP's structures and spins, in units of e. They are usually much smaller than formal charges.", "by_the_cell's_charge": {"+2": {"guest": 1.72, "nearest_neighbours": [{"element": "O", "count": 6, "mean_charge": -1.41, "in_the_perfect_crystal": -1.35}]}, "0": {"guest": 1.71, "nearest_neighbours": [{"element": "O", "count": 5, "mean_charge": -1.43, "in_the_perfect_crystal": -1.35}]}, "−2": {"guest": 1.72, "nearest_neighbours": [{"element": "O", "count": 5, "mean_charge": -1.43, "in_the_perfect_crystal": -1.35}]}}}, "second_code": {"method": "Our DFT code repeated the stable states in r²SCAN as single points on VASP's structures and spins, with its own PAW files and its own energies of the elements. It then searched each for a lower electronic state, with the spin free and the atoms held. The structures, the band edges, any change in a larger supercell and any hydrogen-like estimate are taken from the first calculation, so those aren't checked. For a localised carrier only the closed shell at its structure was repeated, since its energy is taken from that.", "levels_above_valence_band": {"(+2/+1)": {"VASP_eV": 4.56, "dft_eV": 4.55, "difference_as_percent_of_the_gap": 0.0}, "(+1/0)": {"VASP_eV": 4.72, "dft_eV": 4.73, "difference_as_percent_of_the_gap": 0.1}}, "formation_energy_from_the_elements_in_mid_gap": {"VASP_eV": 0.09, "dft_eV": 0.1}, "search_by_charge": {"+2": "It found no state more than 0.05 eV lower.", "0": "It found no state more than 0.05 eV lower.", "−2": "It found no state more than 0.05 eV lower."}}}, "HSE06": {"method": {"name": "HSE06 supercell at one k-point, with the atoms relaxed from where r²SCAN left them after a search in PBEsol, and also from where the other hybrid did, and corrected for its size, with r²SCAN's changes of energy in a larger supercell of 192 atoms", "program": "Our DFT code, after the semilocal runs in VASP 6.6.1, with our own scripts for the search, the relaxations and the size correction", "known_error": "As it's run here, against 9 measured levels of interstitials (all in Si or Ge), this method was 0.13 eV off on average, or 12% of the gap (28% at worst), where guessing mid-gap is 26% off. Any that it didn't find in the gap (2) count as at its edge. That missed our pass mark, since it lacked over a fifth of the levels. It gave no value for 1 more. The tests of the method as it's run here weren't blind: the calculation, and our rules for which values count, were refined after results on those cases had been seen, though nothing was fitted to them."}, "values": {"host_band_gap_eV": 5.53, "stable_charges": [2, 0], "further_charges_may_be_stable": true, "transition_levels": [{"charges": "+2/0", "above_valence_band_eV": 4.72, "below_conduction_band_eV": 0.81}]}}, "DD-RSH-CAM": {"method": {"name": "DD-RSH-CAM supercell at one k-point, with the atoms relaxed from where r²SCAN left them after a search in PBEsol, and also from where the other hybrid did, and corrected for its size, with r²SCAN's changes of energy in a larger supercell of 192 atoms", "program": "Our DFT code, after the semilocal runs in VASP 6.6.1, with our own scripts for the search, the relaxations and the size correction", "known_error": "As it's run here, against 9 measured levels of interstitials (all in Si or Ge), this method was 0.23 eV off on average, or 20% of the gap (54% at worst), and mostly too high, where guessing mid-gap is 26% off. Any that it didn't find in the gap (2) count as at its edge. That missed our pass mark, since it lacked over a fifth of the levels. It gave no value for 1 more. The tests of the method as it's run here weren't blind: the calculation, and our rules for which values count, were refined after results on those cases had been seen, though nothing was fitted to them."}, "values": {"host_band_gap_eV": 6.48, "stable_charges": [2, 0], "further_charges_may_be_stable": true, "transition_levels": [{"charges": "+2/0", "above_valence_band_eV": 5.4, "below_conduction_band_eV": 1.08}]}}}, "agreement": "The functionals r²SCAN, HSE06 and DD-RSH-CAM agree that this defect can turn positive (a donor level), but not on its charges: in r²SCAN it is stable at a charge of +2, +1 and 0; in HSE06 and DD-RSH-CAM at +2 and 0. A level counts here however deep it is, and needn't dope the crystal. Further charges may be stable in each. The one level that can be compared is (+2/0): HSE06 and DD-RSH-CAM put it 85% and 83% of the way up their gaps, and differ by 2% of the gap. These results aren't independent: the hybrids start from r²SCAN's structures and spins, or from each other's, and try no other charge, and r²SCAN takes HSE06's band edges.", "formation_energy_from_the_elements_in_mid_gap": {"about": "The guest comes from its element at 0 K, and any atom that it replaces returns to its own, so no compound limits their chemical potentials. The Fermi level is in the middle of HSE06's gap, and each method has its own lowest charge there. The elements have r²SCAN's structures and magnetic orders in each method, but for weak moments and moves worth under 0.05 eV, and any change that r²SCAN found in a larger supercell is added in each. Unless it's noted otherwise, the r²SCAN and rev-vdW-DF2 values are VASP's, shifted by our DFT code's difference from it on single points in r²SCAN. The HSE06 value comes from the same code and supercells as its levels, with no dispersion forces. The rev-vdW-DF2 value comes from single points in VASP on r²SCAN's structures and spins, at each charge within 0.5 eV of the lowest in r²SCAN. HSE06's and rev-vdW-DF2's formation energies haven't been checked against measurements.", "r²SCAN": {"program": "VASP, shifted towards our DFT code", "charge": 2, "energy_eV": 0.1}, "HSE06": {"program": "our DFT code", "charge": 2, "energy_eV": 0.0, "by_charge_with_fermi_level_at_valence_band_top_eV": {"+2": -5.53, "0": 3.9}}, "rev-vdW-DF2": {"program": "VASP, shifted towards our DFT code", "charge": 2, "energy_eV": 0.41}, "agreement": {"on_the_sign": "too near zero to tell", "spread_eV": 0.41, "spread_as_percent_of_the_mean_size": 241}}, "explaining_quantities": {"about": "These are for the first supercell, and the charges that came out stable, except those whose energy is only an estimate. Each functional relaxes from the last one's structure, and stops once it's predicted to gain under 8 meV more (16 in r²SCAN, after its first step), so distances may be a few hundredths of an Å off its own minimum, or still the last one's. One k-point can split bonds that should be equal, by as much as 6% for a soft centre in a narrow gap, and so a splitting of that size doesn't show a real distortion. A guest's move off its site may be false too. Orbitals are Kohn–Sham ones at the supercell's one k-point, which misses the band edges, and count from that functional's own valence-band top with no correction for the cell's charge, so they aren't transition levels. The nearest atoms needn't all be bonded.", "host_band_edges_on_r²SCAN's_structure_with_the_mean_potentials_aligned": {"r²SCAN": {"valence_band_top_eV": 0.0, "conduction_band_bottom_eV": 4.39}, "HSE06": {"valence_band_top_eV": -0.73, "conduction_band_bottom_eV": 4.77}}, "host_static_permittivity_in_r²SCAN_principal_values": [21.9, 27.6, 28.1], "r²SCAN": {"moments_and_shares": "within VASP's atomic spheres", "by_charge": {"+2": {"no_atom_moved_in_this_functional": true, "nearest_atoms_Å": {"O": [1.9, 1.98, 2.0, 2.02, 2.07, 2.11]}, "largest_move_of_a_host_atom_Å": 0.55, "the_cell's_moment_μB": 0, "highest_filled_orbital": {"eV": -0.08, "percent_on_the_guest": 0}, "lowest_empty_orbital": {"eV": 4.35, "percent_on_the_guest": 0}}, "+1": {"nearest_atoms_Å": {"O": [1.9, 1.94, 1.97, 2.04, 2.05, 2.21]}, "largest_move_of_a_host_atom_Å": 0.52, "percent_of_the_trapped_carrier_on_the_guest": 0}, "0": {"nearest_atoms_Å": {"O": [1.89, 1.9, 1.95, 1.96, 2.08]}, "largest_move_of_a_host_atom_Å": 0.63, "the_cell's_moment_μB": 0, "highest_filled_orbital": {"eV": 3.4, "percent_on_the_guest": 0}, "lowest_empty_orbital": {"eV": 4.35, "percent_on_the_guest": 0}}, "-2": {"is_settled": false, "nearest_atoms_Å": {"O": [1.92, 1.94, 1.98, 1.98, 2.03]}, "largest_move_of_a_host_atom_Å": 0.73, "the_cell's_moment_μB": 0, "highest_filled_orbital": {"eV": 3.4, "percent_on_the_guest": 0}, "lowest_empty_orbital": {"eV": 4.38, "percent_on_the_guest": 0}}}}, "HSE06": {"moments_and_shares": "Hirshfeld's and Voronoi's, in our DFT code", "by_charge": {"+2": {"nearest_atoms_Å": {"O": [1.89, 1.98, 1.99, 2.01, 2.05, 2.1]}, "largest_move_of_a_host_atom_Å": 0.56, "the_cell's_moment_μB": 0, "highest_filled_orbital": {"eV": -0.09, "percent_on_the_guest": 0}, "lowest_empty_orbital": {"eV": 5.52, "percent_on_the_guest": 1}}, "0": {"nearest_atoms_Å": {"O": [1.92, 1.93, 1.98, 1.99, 2.1, 2.2]}, "largest_move_of_a_host_atom_Å": 0.66, "the_cell's_moment_μB": 0, "highest_filled_orbital": {"eV": 3.77, "percent_on_the_guest": 0}, "lowest_empty_orbital": {"eV": 5.49, "percent_on_the_guest": 0}}, "-2": {"is_settled": false, "nearest_atoms_Å": {"O": [1.93, 1.96, 1.98, 1.98, 2.03]}, "largest_move_of_a_host_atom_Å": 0.73, "the_cell's_moment_μB": 0, "highest_filled_orbital": {"eV": 3.92, "percent_on_the_guest": 0}, "lowest_empty_orbital": {"eV": 5.51, "percent_on_the_guest": 1}}}}, "DD-RSH-CAM": {"moments_and_shares": "Hirshfeld's and Voronoi's, in our DFT code", "by_charge": {"+2": {"nearest_atoms_Å": {"O": [1.91, 1.98, 1.99, 2.02, 2.02, 2.07]}, "largest_move_of_a_host_atom_Å": 0.59, "the_cell's_moment_μB": 0, "highest_filled_orbital": {"eV": -0.1, "percent_on_the_guest": 0}, "lowest_empty_orbital": {"eV": 6.51, "percent_on_the_guest": 0}}, "0": {"nearest_atoms_Å": {"O": [1.92, 1.93, 1.97, 1.98, 2.09, 2.18]}, "largest_move_of_a_host_atom_Å": 0.65, "the_cell's_moment_μB": 0, "highest_filled_orbital": {"eV": 4.18, "percent_on_the_guest": 0}, "lowest_empty_orbital": {"eV": 6.44, "percent_on_the_guest": 0}}, "-2": {"is_settled": false, "nearest_atoms_Å": {"O": [1.92, 1.96, 1.96, 1.96, 2.02]}, "largest_move_of_a_host_atom_Å": 0.73, "the_cell's_moment_μB": 0, "highest_filled_orbital": {"eV": 4.28, "percent_on_the_guest": 0}, "lowest_empty_orbital": {"eV": 6.45, "percent_on_the_guest": 1}}}}}, "structure": {"host": {"relaxed_in": "r²SCAN", "relaxed_by": "our DFT code", "cell": {"a": 5.286, "b": 5.072, "c": 5.097}, "sites": [["Zr", "4a", 0.0306, 0.2335, 0], ["O", "4a", 0.1342, 0.4323, 0.3583], ["O", "4a", 0.2294, 0.9637, 0.7512]], "starting_structure": "a calculated one from the Materials Project"}, "defect_in_r²SCAN": {"supercell_vectors_Å": [[10.572, 0.0, 0.0], [5.286, -10.144, 0.0], [5.286, 0.0, -10.195]], "the_16_nearest_atoms_from_the_guest_by_charge_Å": {"+2": [["O", -1.29, 0.91, -1.05], ["O", 1.17, -1.25, 1.0], ["O", 0.62, -1.22, -1.46], ["O", 0.12, 1.4, 1.45], ["O", -1.37, -1.24, 0.93], ["O", 1.36, 1.37, -0.86], ["Zr", 2.61, -0.26, -0.23], ["Zr", -0.41, 2.67, -0.27], ["Zr", -0.69, -0.07, 2.65], ["Zr", -0.36, -2.75, -0.19], ["O", -1.99, -1.57, -1.49], ["Zr", -0.75, -0.26, -2.85], ["Zr", -3.03, -0.21, -0.18], ["O", -2.48, 0.81, 1.69], ["O", 2.92, 0.81, 1.57], ["O", 0.18, 1.43, -3.51]], "+1": [["O", -1.39, 0.89, -0.95], ["O", 1.01, -1.24, 1.09], ["O", 0.39, -1.3, -1.43], ["O", 1.26, 1.39, -0.79], ["O", 0.02, 1.38, 1.52], ["O", -1.52, -1.26, 0.99], ["Zr", 2.64, -0.21, 0.01], ["Zr", -0.53, 2.66, -0.19], ["Zr", -0.8, -0.12, 2.65], ["Zr", -0.5, -2.74, -0.1], ["Zr", -0.88, -0.27, -2.78], ["O", -2.16, -1.56, -1.42], ["Zr", -3.15, -0.19, -0.11], ["O", -2.61, 0.8, 1.77], ["O", 2.78, 0.81, 1.8], ["O", 0.05, 1.44, -3.4]], "0": [["O", 1.49, -0.81, -0.84], ["O", -0.83, 1.27, 1.15], ["O", -1.18, -1.39, -0.68], ["O", -0.25, 1.35, -1.39], ["O", 0.12, -1.33, 1.6], ["O", 1.79, 1.47, 1.14], ["Zr", -2.63, 0.19, 0.08], ["Zr", 0.66, -2.62, -0.1], ["Zr", 0.94, 0.23, 2.64], ["Zr", 0.62, 2.77, -0.03], ["Zr", 1.01, 0.31, -2.73], ["O", 2.28, 1.61, -1.36], ["Zr", 3.28, 0.27, -0.06], ["O", -2.57, -0.73, 1.97], ["O", 2.76, -0.72, 1.82], ["O", 0.06, -1.41, -3.28]], "-2, not settled": [["O", -0.96, 1.27, -1.07], ["O", 1.38, -1.08, 0.85], ["O", 0.98, -0.64, -1.59], ["O", -1.38, -1.16, 0.82], ["O", 0.61, 1.57, 1.13], ["O", -1.83, -0.91, -1.71], ["Zr", 2.74, 0.22, -0.31], ["Zr", -0.16, -2.78, 0.09], ["O", 1.77, 1.94, -1.06], ["Zr", -0.26, 0.64, 2.76], ["Zr", -2.83, 0.23, -0.32], ["O", -2.07, 1.16, 1.62], ["Zr", -0.43, 0.17, -2.94], ["Zr", -0.01, 2.99, -0.42], ["O", 3.17, 1.14, 1.56], ["O", 1.61, -3.26, -1.01]]}}}, "notes": {"on all the methods": ["Charges from +2 to −2 were calculated, in a supercell of 96 atoms whose images lie 10.6 Å apart. There, at one mean-value k-point, away from Γ, VASP relaxed 95 defect structures with PBEsol, and then, with r²SCAN, the best at each charge that the defect held. A relaxation stops, often at its first step in the second functional, once it is predicted to gain under 4 meV more in the first or 8 meV in the second (16 after its first step), and that gain is counted. One that runs out of steps may have up to 50 meV left. The size correction (after Kumagai and Oba) uses a static permittivity of 22 to 28 by axis. Of the structures in PBEsol, 60 began from random places, at charges of +2, +1, 0, −1 and −2, and 13 of these came to no usable end. Where PBEsol left other forms near the best there, the lowest few were relaxed in r²SCAN too. Last, six in PBEsol began from the best structure of a nearby charge. That stage, with its finds carried to nearby charges, lowered the first supercell's own state by 0.11 eV at 0.", "At a charge of −2 the defect has more electrons than its kind usually holds. The extra electrons may be trapped on the host's atoms beside it, and no run shows whether they would be lower if trapped far away.", "Only its likeliest places and some random ones were calculated, so a lower one may have been missed.", "A guest that takes a host atom's site, and leaves that atom between the others, can count as this defect too, but the search often misses such forms. The values aren't compared with those of the two as separate defects, which may cost less.", "Only the nearest neighbours are listed, so longer bonds may be left out.", "Every value leaves out spin–orbit coupling, which in r²SCAN hardly changes the host's gap.", "The host was relaxed with its symmetry kept. On a coarser k-mesh that both codes took, VASP's gap with the supercell's PAW files differs from our DFT code's in HSE06 by +0.004 eV (+0.1%), and in DD-RSH-CAM by +0.013 eV (+0.2%).", "DD-RSH-CAM's share of exact exchange comes from the electronic permittivity in r²SCAN, and wasn't made self-consistent. Fitted to the screening in the random-phase approximation on r²SCAN's bands, its inverse range is 1.49 Å⁻¹.", "The search can still miss a lower structure. In 91 settled defects of a random sample, twelve further random starting structures at each charge that they held lowered the least energy at some Fermi level by over 0.1 eV in 11, in r²SCAN's first supercell. The median of those falls was 0.4 eV (17% of the gap), and the largest 1.9 eV. Counting unstable charges too, 27 of 424 states fell by over 0.1 eV. This record's values include no such further random structures.", "At a charge of 0, the stage with random starts replaced the search's earlier state, for a gain of under 0.5 eV. That earlier state didn't go on to any larger supercell or hybrid, where it could be the lower. ", "To scale any error here, 0.1 eV is 1.8% of this crystal's gap in HSE06. The tests and other runs of ours that the methods' notes cite mostly used earlier builds of the programs."], "on r²SCAN": ["Aligned by the mean electrostatic potential, HSE06's valence-band top lies 0.73 eV below r²SCAN's, and its conduction-band bottom 0.38 eV above r²SCAN's, whose gap is 4.39 eV with the supercell's settings. Unless it is said below, a deep level stays put while those edges move, so its depth changes by that edge's shift.", "With r²SCAN, VASP also relaxed the states that are stable or nearly so in a larger supercell, of 192 atoms whose images lie 14.4 Å apart, and corrected them likewise. That changed their energies by +0.09 eV at +2, +0.02 eV at +1 with the electron trapped, −0.06 eV at 0, +0.04 eV at −1 and +0.09 eV at −2. The results include those changes, while the structures and the relaxation that follows a capture are the first cell's. Any other charge takes the change of the nearest one that was repeated without a trapped carrier. Counting from the valence-band top, the first cell alone gave (+2/+1) at 4.63 eV; (+1/0) at 4.80 eV; (0/−2) at 4.88 eV. Not all of that is settled.", "At the level (+2/+1) the electron is localised on a pair of Zr that were 3.33 Å apart. Its energy is taken from the orbital that it fills, in the distorted cell with that orbital empty, since r²SCAN would spread it out, and moves with the conduction-band bottom from r²SCAN to HSE06.", "At a charge of +2, it has 6 O at 1.90 to 2.11 Å. At a charge of 0, it has 5 O at 1.89 to 2.08 Å. At a charge of −2, it has 5 O at 1.92 to 2.03 Å, and 2 Zr atoms have moved 0.7 Å away from it. At a charge of +1 the defect has the localised electron. It is shared by two Zr, which close from 3.33 to 3.09 Å and hold 49% and 20% of its orbital.", "From its element at 0 K, whatever else that would form, it costs 0.58 eV less.", "At a charge of +1 the defect can capture a hole from the valence-band top, which frees 4.56 eV. The atoms then move, by 3.3 amu^½ Å in mass-weighted distance, and give 1.09 eV to phonons, so the emission peaks at 3.47 eV. Of that relaxation, 0.29 eV is the correction for the cell's size, mostly for the ions' polarisation beyond it. The motion and its forces are only those within the cell. By the forces that set off that motion, the phonons' mean energy is 58 meV, and so the Huang–Rhys factor is 19. That makes the band 0.59 eV wide at half its height in the cold, and 0.66 eV at 300 K. The two states' parabolas cross 2.8 eV up, which is the classical barrier to capture without light. Any error in HSE06's gap passes into these energies. Stiff modes rule the phonons' mean energy, so the Huang–Rhys factor is a lower bound. The hole is taken from its band's edge, though by this method it first traps itself in this crystal, by 0.52 eV, which would lower the zero-phonon line by as much. In our tests of an earlier version of this method in GaN, emission peaks were 0.15 to 0.9 eV too low, or 4 to 26% of its gap.", "At a charge of −2, but for the move of the conduction-band bottom to HSE06's, electrons are bound hardly more deeply than in the perfect crystal, if at all, and may lie on the host. So that charge isn't counted. By this method an electron also traps itself in the perfect crystal, by perhaps 0.28 eV, so no more than the rest of its depth binds it to the defect. Whether a charge more negative than 0 is stable isn't known, since that turns on an energy that this method can't give.", "These numbers aren't settled, and are only for information. With the Fermi level at the valence-band top, the formation energy came out at 9.56 eV at a charge of −1 and 14.36 eV at −2. Counted from the valence-band top, the runs put the level (0/−2) at 4.95 eV.", "O₂ is taken as no richer than at 1000 K and 1 bar, and all else is at 0 K. With the Fermi level less than 2.41 eV above the valence-band top its energy is below zero, so it would form until it had pushed the Fermi level back.", "The charge +1 is stable by only 0.08 eV, which is within this method's error, so it may not be stable at all. HSE06 often makes so wide a gap too narrow, by a few tenths of an eV or, in the widest, by over 2 eV, so levels may lie further from one edge or both than is given, and one just inside the true gap may be missed. The edges' error also passes into the formation energies of charged states, and of those with a shallow or localised carrier.", "The chemical potentials rest on energies at 0 K in r²SCAN, by our DFT code, of the elements, the host and any competing phases, each relaxed within its symmetry and searched for lower magnetic states in small cells. Those phases were picked from lists of known and predicted crystals by earlier calculations and learned potentials' estimates, so one may have been missed. Unmeasured cells that seem to be only the host with a little of the guest weren't counted.", "Between the charges +2 and 0 this Mg's Bader charge changes by only 0.01 e, so the carriers that make that difference probably lie mostly on the host's atoms.", "Between the charges 0 and −2 this Mg's Bader charge changes by only 0.01 e, so the carriers that make that difference probably lie mostly on the host's atoms."], "on HSE06": ["Our DFT code then relaxed the perfect cell and eight of the defect's structures in HSE06, on the same lattice. The perfect cell's atoms moved by up to 0.02 Å, which gained 0.05 eV, and the defect's structures were given the same moves beforehand. The valence-band top and the gap of 5.53 eV are HSE06's by our DFT code for the crystal's own cell, whose atoms were relaxed likewise, but on a k-mesh and with its symmetry kept. That widened the gap by 0.03 eV.", "The study in r²SCAN has these doubts. At a charge of −2, but for the move of the conduction-band bottom to HSE06's, electrons are bound hardly more deeply than in the perfect crystal, if at all, and may lie on the host. So that charge isn't counted. By this method an electron also traps itself in the perfect crystal, by perhaps 0.28 eV, so no more than the rest of its depth binds it to the defect. Whether a charge more negative than 0 is stable isn't known, since that turns on an energy that this method can't give. The hybrid started only from its structures and what those became in the other hybrid, so a level beside a charge of −2 isn't settled here either.", "A charge more negative than 0 would be unusual for this defect, and isn't counted.", "At each structure's end our DFT code searched for a lower electronic state, with the net spin free. The atoms were held in that search, so it can miss a state that is lower only once they have moved. For the states that count it found none more than 0.03 eV lower.", "At a charge of 0 the defect was also relaxed from the structure and spin that it has in DD-RSH-CAM, which gave the state that counts, whose gain on relaxing is from there.", "With r²SCAN, VASP also relaxed the states that are stable or nearly so in a larger supercell, of 192 atoms whose images lie 14.4 Å apart, and corrected them likewise. That changed their energies by +0.09 eV at +2, +0.02 eV at +1, −0.06 eV at 0, +0.04 eV at −1 and +0.09 eV at −2. HSE06 wasn't run in that cell, and its energies at those charges are given the same changes. Any other charge takes the change of the nearest one that was repeated without a trapped carrier. Where its own electron is spread and not trapped, that state takes the change of the one without it.", "As the Fermi level rises through the gap, the defect's charge seems to go from +2 to 0, then −2. (+2/0) lies 4.72 eV above the valence-band top and 0.81 eV below the conduction-band bottom. It takes more than one electron at once, but there the charge +1 lies 0.03 eV higher, so near that a negative U isn't shown. (0/−2) isn't settled, and came out 5.11 eV above the valence-band top and 0.42 eV below the conduction-band bottom. It takes more than one electron at once (negative U), and there the charge −1 lies 0.23 eV higher.", "Counting from the valence-band top, the study from r²SCAN's energies, in HSE06's gap of 5.50 eV on r²SCAN's structure, has (+2/+1) at 4.56 eV; (+1/0) at 4.72 eV; (0/−2) at 4.95 eV. That study's energy at a charge of +1 isn't plain r²SCAN's, whose self-interaction tends to spread a carrier. The trapped electron's energy is taken from its orbital, as calculated in the same structure without that carrier. Not all of that study's levels are settled.", "At a charge of +2, it has 6 O at 1.89 to 2.10 Å. At a charge of 0, it has 6 O at 1.92 to 2.20 Å. At a charge of −2, it has 5 O at 1.93 to 2.03 Å, and 2 Zr atoms have moved 0.7 Å away from it.", "The defect's own relaxation in HSE06 gained 0.04 eV at +2, 0.03 eV at +1, 0.07 eV at 0, 0.04 eV at −1 and 0.04 eV at −2. With self-interaction taken out, the study in r²SCAN traps an electron 0.94 eV from the conduction-band bottom, at a charge of +1. Methods can differ by half an eV or more on such a carrier, even on one structure.", "The following capture's numbers are only for information, and aren't settled, since one of its two states isn't counted as stable. At a charge of 0 the defect can capture a hole from the valence-band top, which frees 4.69 eV. The atoms then move, by 3.8 amu^½ Å in mass-weighted distance, and give 1.12 eV to phonons, so the emission peaks at 3.57 eV. Of that relaxation, 0.26 eV is the correction for the cell's size, mostly for the ions' polarisation beyond it. The motion and its forces are only those within the cell. By the forces that set off that motion, the phonons' mean energy is 53 meV, and so the Huang–Rhys factor is 21. That makes the band 0.57 eV wide at half its height in the cold, and 0.65 eV at 300 K. The two states' parabolas cross 2.8 eV up, which is the classical barrier to capture without light. Any error in HSE06's gap passes into these energies. This capture is at the level (+1/0), 4.69 eV above the valence-band top and 0.84 eV below the conduction-band bottom. That isn't among the levels above, since the state at a charge of +1 misses being stable by 0.03 eV where it comes nearest. In that state, with one unpaired electron and 65% of the atoms' spin on two Zr, it has 6 O at 1.90 to 2.19 Å.", "HSE06 often makes so wide a gap too narrow, by a few tenths of an eV or, in the widest, by over 2 eV, so levels may lie further from one edge or both than is given, and one just inside the true gap may be missed."], "on DD-RSH-CAM": ["Our DFT code then relaxed the perfect cell and eight of the defect's structures in DD-RSH-CAM, on the same lattice. The perfect cell's atoms moved by up to 0.06 Å, which gained 0.20 eV, and the defect's structures were given the same moves beforehand. The valence-band top and the gap of 6.48 eV are DD-RSH-CAM's by our DFT code for the crystal's own cell, whose atoms were relaxed likewise, but on a k-mesh and with its symmetry kept. That widened the gap by 0.08 eV. DD-RSH-CAM's share of exact exchange falls from 100% at short range to 20% at long range, which is the inverse of the crystal's electronic permittivity, and is half way between at 0.3 Å. Where a band edge is made of d levels whose shell isn't full, DD-RSH-CAM's gap can be far too wide: by 1 to 3 eV in the monoxides from MnO to NiO (Liu et al., 2020, J. Phys.: Condens. Matter 32, 015502). In our tests it is 0.7 eV too wide in TiO₂, whose shell is empty, and in LiCoO₂, whose cobalt has no moment, it is 6.5 eV where HSE06 gives 4.2.", "The study in r²SCAN has these doubts. At a charge of −2, but for the move of the conduction-band bottom to HSE06's, electrons are bound hardly more deeply than in the perfect crystal, if at all, and may lie on the host. So that charge isn't counted. By this method an electron also traps itself in the perfect crystal, by perhaps 0.28 eV, so no more than the rest of its depth binds it to the defect. Whether a charge more negative than 0 is stable isn't known, since that turns on an energy that this method can't give. The hybrid started only from its structures and what those became in the other hybrid, so a level beside a charge of −2 isn't settled here either.", "A charge more negative than 0 would be unusual for this defect, and isn't counted.", "At each structure's end our DFT code searched for a lower electronic state, with the net spin free. The atoms were held in that search, so it can miss a state that is lower only once they have moved. For the states that count it found none more than 0.03 eV lower.", "At a charge of 0 the defect was also relaxed from the structure and spin that it has in HSE06, which gave no clearly lower state that it holds tightly.", "With r²SCAN, VASP also relaxed the states that are stable or nearly so in a larger supercell, of 192 atoms whose images lie 14.4 Å apart, and corrected them likewise. That changed their energies by +0.09 eV at +2, +0.02 eV at +1, −0.06 eV at 0, +0.04 eV at −1 and +0.09 eV at −2. DD-RSH-CAM wasn't run in that cell, and its energies at those charges are given the same changes. Any other charge takes the change of the nearest one that was repeated without a trapped carrier. Where its own electron is spread and not trapped, that state takes the change of the one without it.", "As the Fermi level rises through the gap, the defect's charge seems to go from +2 to 0, then −2. (+2/0) lies 5.40 eV above the valence-band top and 1.08 eV below the conduction-band bottom. It takes more than one electron at once, but there the charge +1 lies 0.04 eV higher, so near that a negative U isn't shown. (0/−2) isn't settled, and came out 5.83 eV above the valence-band top and 0.65 eV below the conduction-band bottom. It takes more than one electron at once (negative U), and there the charge −1 lies 0.29 eV higher.", "Counting from the valence-band top, the study from r²SCAN's energies, in HSE06's gap of 5.5 eV, has (+2/+1) at 4.56 eV; (+1/0) at 4.72 eV; (0/−2) at 4.95 eV. That puts (+2/+1) 0.94 eV, (+1/0) 0.78 eV and (0/−2) 0.55 eV below HSE06's conduction-band bottom. That study's energy at a charge of +1 isn't plain r²SCAN's, whose self-interaction tends to spread a carrier. The trapped electron's energy is taken from its orbital, as calculated in the same structure without that carrier. Not all of that study's levels are settled.", "At a charge of +2, it has 6 O at 1.91 to 2.07 Å. At a charge of 0, it has 6 O at 1.92 to 2.18 Å. At a charge of −2, it has 5 O at 1.92 to 2.02 Å, and 2 Zr atoms have moved 0.7 Å away from it.", "The defect's own relaxation in DD-RSH-CAM gained 0.16 eV at +2, 0.11 eV at +1, 0.20 eV at 0, 0.15 eV at −1 and 0.14 eV at −2. With self-interaction taken out, the study in r²SCAN traps an electron 0.94 eV from the conduction-band bottom, at a charge of +1. Methods can differ by half an eV or more on such a carrier, even on one structure.", "The following capture's numbers are only for information, and aren't settled, since one of its two states isn't counted as stable. At a charge of 0 the defect can capture a hole from the valence-band top, which frees 5.35 eV. The atoms then move, by 3.8 amu^½ Å in mass-weighted distance, and give 1.13 eV to phonons, so the emission peaks at 4.22 eV. Of that relaxation, 0.27 eV is the correction for the cell's size, mostly for the ions' polarisation beyond it. The motion and its forces are only those within the cell. By the forces that set off that motion, the phonons' mean energy is 55 meV, and so the Huang–Rhys factor is 21. That makes the band 0.59 eV wide at half its height in the cold, and 0.66 eV at 300 K. The two states' parabolas cross 3.9 eV up, which is the classical barrier to capture without light. Any error in DD-RSH-CAM's gap passes into these energies. This capture is at the level (+1/0), 5.35 eV above the valence-band top and 1.12 eV below the conduction-band bottom. That isn't among the levels above, since the state at a charge of +1 misses being stable by 0.04 eV where it comes nearest. In that state, with one unpaired electron and 65% of the atoms' spin on two Zr, it has 6 O at 1.91 to 2.14 Å."]}, "run_times": ["HSE06 single point, with a search for lower states, in our DFT code (96 atoms): 15 s on one H200.", "HSE06 relaxation, with a search for lower states, in our DFT code (96 atoms): 14 s on one H200.", "HSE06 band edges of the host in our DFT code (12 atoms): 16 s on 16 vCPUs (AMD EPYC).", "HSE06 relaxation of the host's own cell in our DFT code (12 atoms): 37 s on 8 vCPUs (AMD EPYC).", "HSE06 band edges of the host in our DFT code (12 atoms): 73 s on 8 vCPUs (Intel Xeon).", "HSE06 relaxation, with a search for lower states, in our DFT code, 9 runs (97 atoms): 748 to 2,606 s each on 8 vCPUs (AMD EPYC, Intel Xeon).", "DD-RSH-CAM single point, with a search for lower states, in our DFT code (96 atoms): 26 s on one H200.", "DD-RSH-CAM relaxation, with a search for lower states, in our DFT code (96 atoms): 19 s on one H200.", "DD-RSH-CAM band edges of the host in our DFT code (12 atoms): 26 s on 16 vCPUs (AMD EPYC).", "DD-RSH-CAM relaxation of the host's own cell in our DFT code (12 atoms): 79 s on 8 vCPUs (AMD EPYC).", "DD-RSH-CAM band edges of the host in our DFT code (12 atoms): 36 s on 8 vCPUs (AMD EPYC).", "DD-RSH-CAM relaxation, with a search for lower states, in our DFT code, 9 runs (97 atoms): 1,501 to 4,861 s each on 8 vCPUs (AMD EPYC, Intel Xeon).", "HSE06 single point, with a search for lower states, in our DFT code (97 atoms): 590 s on 8 vCPUs (AMD EPYC).", "DD-RSH-CAM single point, with a search for lower states, in our DFT code (97 atoms): 1,130 s on 8 vCPUs (Intel Xeon).", "HSE06 single point of a reference in our DFT code (2 atoms): 24 s on 8 vCPUs (AMD EPYC).", "r²SCAN single point, with a search for lower states, in our DFT code, 5 runs (96 to 97 atoms): 54 to 133 s each on 8 vCPUs (AMD EPYC, Intel Xeon).", "r²SCAN single point of a reference in our DFT code (2 atoms): 4 s on 8 vCPUs (AMD EPYC)."]}